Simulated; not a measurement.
{"formula": "LaSe2F", "space_group": "P-1", "property": "electronic permittivity and Born charges", "method": {"name": "HSE06 perturbation theory, with the ions held, on the structure from r²SCAN", "program": "dft", "known_error": "In our tests of HSE06 on 19 crystals without moments, the electronic permittivity was typically 2% from the measured one, and at worst 35% too low."}, "notes": ["The indices and the reflectance, at normal incidence, hold well below the gap and above the vibrations, and the polarisability is by Clausius and Mossotti's relation. A single permittivity is a mean over directions, and the single index and the reflectance follow from the mean electronic permittivity. The principal indices are listed lowest first, and the birefringence is their spread.", "Tensors have x along a and y in the plane of a and b, and a Born tensor is that of the atom at its site's listed position, with a row for each direction of the field. An element's sites are numbered in the structure's order.", "The structure's stability wasn't tested in HSE06.", "The remaining notes are on the crystal's structure and ground state.", "The gap in r²SCAN is typically 20 to 30% too narrow, by our tests."], "caution": "Some of these results are doubtful; see the notes after them.", "values": {"electronic_permittivity": 5.62, "refractive_index": 2.37, "principal_refractive_indices": [2.217, 2.329, 2.556], "birefringence": 0.339, "reflectance_below_the_gap": 0.165, "electronic_polarisability_Å3_per_formula_unit": 13.9, "electronic_permittivity_tensor": [[5.0, -0.13, 0.16], [-0.13, 5.55, 0.45], [0.16, 0.45, 6.33]], "born_charges_e": [{"site": "La", "mean": 4.11, "tensor": [[4.33, 0.18, -0.22], [0.08, 3.58, -0.26], [-0.23, 0.07, 4.41]]}, {"site": "Se1", "mean": -1.06, "tensor": [[-1.1, -0.02, 0.07], [0.02, -1.79, 0.07], [0.16, -0.13, -0.29]]}, {"site": "Se2", "mean": -1.33, "tensor": [[-1.44, -0.18, 0.12], [-0.13, -0.52, -0.21], [0.06, -0.2, -2.02]]}, {"site": "F", "mean": -1.72, "tensor": [[-1.78, 0.03, 0.03], [0.04, -1.27, 0.41], [0, 0.26, -2.11]]}]}, "structure": {"cell": {"a": 4.219, "b": 5.843, "c": 8.449, "alpha": 94.98, "beta": 97.52, "gamma": 110.47}, "sites": [["La", "2i", 0.2049, 0.0214, 0.2928], ["Se", "2i", 0.0732, 0.5409, 0.6457], ["Se", "2i", 0.4815, 0.1938, 0.9745], ["F", "2i", 0.315, 0.085, 0.5815]], "relaxed_in": "r²SCAN", "starting_structure": "a calculated one from the Alexandria database"}, "ground_state": {"method": "r²SCAN", "program": "dft", "energy_above_hull_meV_per_atom": 67, "magnetic_order": "none"}, "notes_on_the_results": {"notes": ["Those differ slightly, which adds to the error of any difference between the runs, and can by itself fail a check.", "The field's k-mesh was a little too coarse. So HSE06's response is corrected by two thirds of the change that r²SCAN shows from that mesh to a converged one, since HSE06's electronic permittivity changed by about that share in our tests. Uncorrected, the mean electronic permittivity is 5.52.", "Where the gap without exact exchange is narrow or closed, as it is here, HSE06's electronic permittivity can be far off."]}, "run_times": {"this_property": ["HSE06 single point (8 atoms, 40 k-points): 38 s on 16 vCPUs (Intel Xeon).", "HSE06 DFPT permittivity and Born charges with their ground state (8 atoms, 40 k-points): 9.0 min on 16 vCPUs (Intel Xeon).", "r²SCAN DFPT permittivity and Born charges with their ground state (8 atoms, 40 k-points): 56 s on 16 vCPUs (Intel Xeon).", "r²SCAN DFPT permittivity and Born charges with their ground state (8 atoms, 140 k-points, further k-points of its own for the field's response): 97 s on 16 vCPUs (Intel Xeon).", "Together these used 3.3 vCPU-hours."]}}